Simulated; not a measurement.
{"series": "Crystals in P2_13 with 4 Rh and 4 X in the primitive cell: Hall coefficients", "what_changes": "the element X, and at times its site or the structure's type", "about": "These values are gathered from the members' own records, and the series may have further members that aren't given here. A pair of members is compared in the methods that have both. The methods disagree on it if two put it in opposite orders, each by more than any stated margin, and it's otherwise too close to tell if one is within that margin. Signs are counted likewise. A percentage is null where the mean size is within the margin. Agreement between methods doesn't show that they're right.", "quantities": [{"quantity": "the mean weak-field Hall coefficient at 295 K, for equal mean free paths, in 1e-10 m³/C", "methods_and_checks": ["Plane-wave PAW DFT, on perfect crystals at zero pressure, some of which may really be disordered, or stable only at another pressure or temperature. The main method is r²SCAN. Every method takes the main one's 0 K lattice. The transport is semiclassical, and the scattering isn't calculated: all states are assumed to have equal paths. The mean is a third of the Hall tensor's trace, and is negative for electrons. Our Hall coefficients missed their lab check, which was fixed beforehand for equal paths. In 15 nonmagnetic compounds at room temperature, two of them silicides and none an aluminide, the main method's differed from the measured ones by a median 59%, with one sign wrong, and 5 of 14 elements' signs were wrong too. For equal times the compounds' differed by 57%, with no sign wrong. With the phonons' own scattering they differed by 39%, with no sign wrong, in the 14 that gave a value. Most of the measurements are of films or were read off figures, and three doubtful ones were left out. Other studies of three of our worst misses, which we looked for only afterwards, differ from those used by up to tenfold and lie nearer to ours, so these figures may overstate our errors up to twofold."], "members": [{"member": "RhSi (P2_13)", "note": "The mean Hall coefficient's sign depends on the scattering: r²SCAN's for equal paths is the opposite of that for equal times and the phonons' own scattering in r²SCAN, and so may be wrong. In r²SCAN its bands' parts of the mean Hall coefficient for equal paths nearly cancel, so unequal scattering could change even its sign. In PBEsol the Hall tensor's terms change sharply with energy, which our row of energies may not resolve, so at 295 K it may be 10% off or more.", "r²SCAN": 1.48, "PBEsol": 3.86, "LAK": -1.06, "HSE06": -8.2, "r²SCAN with spin–orbit coupling": -0.453}, {"member": "RhGe (P2_13)", "note": "The mean Hall coefficient's sign depends on the scattering: r²SCAN's for equal paths is the opposite of that for the phonons' own scattering in r²SCAN, and so may be wrong.", "r²SCAN": 20.4, "PBEsol": 18.4, "LAK": 24.2, "HSE06": 26.6, "r²SCAN with spin–orbit coupling": 21.0}, {"member": "RhSn (P2_13)", "note": "The mean Hall coefficient's sign depends on the scattering: r²SCAN's for equal paths is the opposite of that for the phonons' own scattering in r²SCAN, and so may be wrong.", "r²SCAN": 23.0, "PBEsol": 22.7, "LAK": 22.9, "HSE06": 28.3, "r²SCAN with spin–orbit coupling": 24.2}], "agreement": {"margin": 0.05, "all methods": {"on_each_member's_sign": {"agree": 2, "disagree": 1}, "on_each_pair's_order": {"agree": 2, "disagree": 1}}, "PBEsol against r²SCAN": {"on_each_member's_sign": {"agree": 3, "disagree": 0}, "on_each_pair's_order": {"agree": 3, "disagree": 0}, "mean_difference": 0.0267, "mean_absolute_difference_as_percent_of_the_mean_size": 10.4, "mean_absolute_difference_in_changes_between_members_as_percent_of_their_mean_size": 20.4}, "LAK against r²SCAN": {"on_each_member's_sign": {"agree": 2, "disagree": 1}, "on_each_pair's_order": {"agree": 2, "disagree": 1}, "mean_difference": 0.387, "mean_absolute_difference_as_percent_of_the_mean_size": 14.3, "mean_absolute_difference_in_changes_between_members_as_percent_of_their_mean_size": 29.5}, "HSE06 against r²SCAN": {"on_each_member's_sign": {"agree": 2, "disagree": 1}, "on_each_pair's_order": {"agree": 3, "disagree": 0}, "mean_difference": 0.607, "mean_absolute_difference_as_percent_of_the_mean_size": 47.2, "mean_absolute_difference_in_changes_between_members_as_percent_of_their_mean_size": 73.8}, "r²SCAN with spin–orbit coupling against r²SCAN": {"on_each_member's_sign": {"agree": 2, "disagree": 1}, "on_each_pair's_order": {"agree": 3, "disagree": 0}, "mean_difference": -0.0443, "mean_absolute_difference_as_percent_of_the_mean_size": 8.3, "mean_absolute_difference_in_changes_between_members_as_percent_of_their_mean_size": 14.6}}}, {"quantity": "the mean weak-field Hall coefficient at 295 K, for equal relaxation times, in 1e-10 m³/C", "methods_and_checks": ["Plane-wave PAW DFT, on perfect crystals at zero pressure, some of which may really be disordered, or stable only at another pressure or temperature. The main method is r²SCAN. Every method takes the main one's 0 K lattice. The transport is semiclassical, and the scattering isn't calculated: all states are assumed to have equal times. The mean is a third of the Hall tensor's trace, and is negative for electrons. Our Hall coefficients missed their lab check, which was fixed beforehand for equal paths. In 15 nonmagnetic compounds at room temperature, two of them silicides and none an aluminide, the main method's differed from the measured ones by a median 59%, with one sign wrong, and 5 of 14 elements' signs were wrong too. For equal times the compounds' differed by 57%, with no sign wrong. With the phonons' own scattering they differed by 39%, with no sign wrong, in the 14 that gave a value. Most of the measurements are of films or were read off figures, and three doubtful ones were left out. Other studies of three of our worst misses, which we looked for only afterwards, differ from those used by up to tenfold and lie nearer to ours, so these figures may overstate our errors up to twofold."], "members": [{"member": "RhSi (P2_13)", "note": "The mean Hall coefficient's sign depends on the scattering: r²SCAN's for equal paths is the opposite of that for equal times and the phonons' own scattering in r²SCAN, and so may be wrong. In r²SCAN its bands' parts of the mean Hall coefficient for equal paths nearly cancel, so unequal scattering could change even its sign. In PBEsol the Hall tensor's terms change sharply with energy, which our row of energies may not resolve, so at 295 K it may be 10% off or more.", "r²SCAN": -44.7, "PBEsol": -41.2, "LAK": -46.3, "HSE06": -71.6, "r²SCAN with spin–orbit coupling": -48.0}, {"member": "RhGe (P2_13)", "note": "The mean Hall coefficient's sign depends on the scattering: r²SCAN's for equal paths is the opposite of that for the phonons' own scattering in r²SCAN, and so may be wrong.", "r²SCAN": 13.8, "PBEsol": 15.2, "LAK": 11.7, "HSE06": 9.57, "r²SCAN with spin–orbit coupling": 14.0}, {"member": "RhSn (P2_13)", "note": "The mean Hall coefficient's sign depends on the scattering: r²SCAN's for equal paths is the opposite of that for the phonons' own scattering in r²SCAN, and so may be wrong.", "r²SCAN": 11.5, "PBEsol": 12.7, "LAK": 7.13, "HSE06": 11.9, "r²SCAN with spin–orbit coupling": 11.5}], "agreement": {"margin": 0.05, "all methods": {"on_each_member's_sign": {"agree": 3, "disagree": 0}, "on_each_pair's_order": {"agree": 2, "disagree": 1}}, "PBEsol against r²SCAN": {"on_each_member's_sign": {"agree": 3, "disagree": 0}, "on_each_pair's_order": {"agree": 3, "disagree": 0}, "mean_difference": 2.03, "mean_absolute_difference_as_percent_of_the_mean_size": 8.7, "mean_absolute_difference_in_changes_between_members_as_percent_of_their_mean_size": 3.9}, "LAK against r²SCAN": {"on_each_member's_sign": {"agree": 3, "disagree": 0}, "on_each_pair's_order": {"agree": 3, "disagree": 0}, "mean_difference": -2.69, "mean_absolute_difference_as_percent_of_the_mean_size": 11.5, "mean_absolute_difference_in_changes_between_members_as_percent_of_their_mean_size": 4.7}, "HSE06 against r²SCAN": {"on_each_member's_sign": {"agree": 3, "disagree": 0}, "on_each_pair's_order": {"agree": 2, "disagree": 1}, "mean_difference": -10.2, "mean_absolute_difference_as_percent_of_the_mean_size": 45.0, "mean_absolute_difference_in_changes_between_members_as_percent_of_their_mean_size": 46.7}, "r²SCAN with spin–orbit coupling against r²SCAN": {"on_each_member's_sign": {"agree": 3, "disagree": 0}, "on_each_pair's_order": {"agree": 3, "disagree": 0}, "mean_difference": -1.03, "mean_absolute_difference_as_percent_of_the_mean_size": 5.0, "mean_absolute_difference_in_changes_between_members_as_percent_of_their_mean_size": 6.0}}}, {"quantity": "the mean weak-field Hall coefficient at 295 K, for the phonons' own scattering, in 1e-10 m³/C", "methods_and_checks": ["Plane-wave PAW DFT, on perfect crystals at zero pressure, some of which may really be disordered, or stable only at another pressure or temperature. The main method is r²SCAN. The linearised Boltzmann equation was solved at 295 K, at each functional's own 0 K lattice and without spin–orbit coupling, with harmonic phonons and their couplings from density-functional perturbation theory. It leaves out thermal expansion, anharmonicity, defects and all other scattering. The mean is a third of the Hall tensor's trace, and is negative for electrons. Our Hall coefficients missed their lab check, which was fixed beforehand for equal paths. In 15 nonmagnetic compounds at room temperature, two of them silicides and none an aluminide, the main method's differed from the measured ones by a median 59%, with one sign wrong, and 5 of 14 elements' signs were wrong too. For equal times the compounds' differed by 57%, with no sign wrong. With the phonons' own scattering they differed by 39%, with no sign wrong, in the 14 that gave a value. Most of the measurements are of films or were read off figures, and three doubtful ones were left out. Other studies of three of our worst misses, which we looked for only afterwards, differ from those used by up to tenfold and lie nearer to ours, so these figures may overstate our errors up to twofold."], "members": [{"member": "RhSi (P2_13)", "r²SCAN": -55.3}, {"member": "RhGe (P2_13)", "r²SCAN": -9.72}, {"member": "RhSn (P2_13)", "note": "In r²SCAN the program puts the Hall tensor's numerical error at over 5%.", "r²SCAN": -1.1}]}, {"quantity": "the transverse magnetoresistance at 295 K, in 10 T and for a path of 10 nm, in %", "methods_and_checks": ["Plane-wave PAW DFT, on perfect crystals at zero pressure, some of which may really be disordered, or stable only at another pressure or temperature. The main method is r²SCAN. Every method takes the main one's 0 K lattice. The transport is semiclassical, and the scattering isn't calculated: all states are assumed to have equal paths. It's a mean over three axes at right angles, and has no lab check."], "members": [{"member": "RhSi (P2_13)", "r²SCAN": 1.7, "PBEsol": 1.8, "LAK": 1.6, "HSE06": 1.8, "r²SCAN with spin–orbit coupling": 2.1}, {"member": "RhGe (P2_13)", "r²SCAN": 1.6, "PBEsol": 1.6, "LAK": 1.8, "HSE06": 1.9, "r²SCAN with spin–orbit coupling": 2.7}, {"member": "RhSn (P2_13)", "r²SCAN": 2.3, "PBEsol": 2.3, "LAK": 2.3, "HSE06": 2.6, "r²SCAN with spin–orbit coupling": 3.1}], "agreement": {"margin": 0.01, "all methods": {"on_each_member's_sign": {"agree": 3, "disagree": 0}, "on_each_pair's_order": {"agree": 2, "disagree": 1}}, "PBEsol against r²SCAN": {"on_each_member's_sign": {"agree": 3, "disagree": 0}, "on_each_pair's_order": {"agree": 3, "disagree": 0}, "mean_difference": 0.0333, "mean_absolute_difference_as_percent_of_the_mean_size": 1.8, "mean_absolute_difference_in_changes_between_members_as_percent_of_their_mean_size": 14.3}, "LAK against r²SCAN": {"on_each_member's_sign": {"agree": 3, "disagree": 0}, "on_each_pair's_order": {"agree": 2, "disagree": 1}, "mean_difference": 0.0333, "mean_absolute_difference_as_percent_of_the_mean_size": 5.4, "mean_absolute_difference_in_changes_between_members_as_percent_of_their_mean_size": 42.9}, "HSE06 against r²SCAN": {"on_each_member's_sign": {"agree": 3, "disagree": 0}, "on_each_pair's_order": {"agree": 2, "disagree": 1}, "mean_difference": 0.233, "mean_absolute_difference_as_percent_of_the_mean_size": 12.5, "mean_absolute_difference_in_changes_between_members_as_percent_of_their_mean_size": 28.6}, "r²SCAN with spin–orbit coupling against r²SCAN": {"on_each_member's_sign": {"agree": 3, "disagree": 0}, "on_each_pair's_order": {"agree": 2, "disagree": 1}, "mean_difference": 0.767, "mean_absolute_difference_as_percent_of_the_mean_size": 41.1, "mean_absolute_difference_in_changes_between_members_as_percent_of_their_mean_size": 100.0}}}]}